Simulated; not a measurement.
{"formula": "Nb3Rh2Ir3", "space_group": "Pmmm", "property": "orbital make-up of the electronic states", "method": {"name": "r²SCAN, with Löwdin's projections of the states", "program": "our DFT code", "known_error": "In our tests on 61 crystals, our DFT code and VASP agreed within 0.05 eV on a centre and 1 point on a share nine times in ten, but another choice of orbitals often changes a share by 10 to 60% of itself, and typically moves a centre by 0.1 eV, or by 0.3 for an early metal's d and 0.7 for a metal's p."}, "notes": ["Our DFT code projects the states on free atoms' orbitals, made orthogonal by Löwdin's method, and our own script averages over energy, so counts and shares are approximate.", "A shell's centre is the mean energy of the middle 80% of its filled states, over all its element's atoms, and its marks are the means around their 10% and 90% points. Its count includes its share of the bonds, so a formally empty shell has one too.", "Energies are from the Fermi level, and states are counted down to −12 eV, or −17 for Nb 4d. A shell may have gaps between its marks, so its centre is a mean and needn't be a level. Weight in a distant band can pull a mark far out, and the centre too.", "Densities of states are of both spins, and are converged to about 5%, except beside narrow peaks and in dips. Those at the Fermi level are averaged over about 0.1 eV, so beside a steep edge they take in its tail.", "The rest of the states lies in shells that aren't named, such as most elements' outer s, or in no orbital, as between the atoms. Most metals' empty p shells aren't projected on, so their neighbours' counts and shares take in part of that weight.", "These states are calculated without spin–orbit coupling, which would split Ir 5d."], "values": {"filled_shells": {"Nb 4d": {"electrons_per_atom": 4.1, "centre_eV": -2.98, "lower_mark_eV": -5.6, "upper_mark_eV": -0.5}, "Rh 4d": {"electrons_per_atom": 8.2, "centre_eV": -3.08, "lower_mark_eV": -5.3, "upper_mark_eV": -1.1}, "Ir 5d": {"electrons_per_atom": 7.9, "centre_eV": -3.43, "lower_mark_eV": -5.6, "upper_mark_eV": -1.1}}, "states_at_the_fermi_level_per_eV_per_atom": 0.76, "mean_states_per_eV_per_atom_in_ranges_from_the_fermi_level": {"−1.5 to 0 eV": 0.88, "−0.3 to 0 eV": 0.83, "0 to 0.3 eV": 0.6, "0 to 1.5 eV": 0.69}, "shares_at_the_fermi_level_percent": {"Nb 4d": 49, "Ir 5d": 28, "Rh 4d": 15, "the rest": 8}, "states_at_the_fermi_level_per_eV_per_atom_of_its_element": {"Nb 4d": 0.99, "Rh 4d": 0.47, "Ir 5d": 0.57}}, "structure": {"cell": {"a": 3.879, "b": 3.908, "c": 8.057}, "sites": [["Nb", "1a", 0, 0, 0], ["Nb", "2r", 0, 0.5, 0.2637], ["Rh", "2s", 0.5, 0, 0.2561], ["Ir", "1c", 0, 0, 0.5], ["Ir", "1f", 0.5, 0.5, 0], ["Ir", "1h", 0.5, 0.5, 0.5]], "relaxed_in": "r²SCAN", "starting_structure": "a calculated one from the Alexandria database"}, "ground_state": {"method": "r²SCAN", "program": "our DFT code", "energy_above_hull_meV_per_atom": 33, "magnetic_order": "none"}, "notes_on_the_results": {"notes": ["Within 1.5 eV of the Fermi level the density of states, per eV and atom and averaged over about 0.1 eV, is highest (1.20) at the lower end of that range. Within 1.5 eV of the Fermi level it is lowest (0.49) at +0.35 eV."]}, "run_times": {"this_property": ["Our DFT code, r²SCAN single point with density of states (8 atoms, 405 k-points, 2,312-point k-mesh for the density of states): 19 s on 16 vCPUs (AMD EPYC)."]}}